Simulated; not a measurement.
{"formula": "NbPd9Au2", "space_group": "P4/mmm", "property": "optical response and colour of a metal", "method": {"name": "r²SCAN", "program": "dft", "known_error": "In our tests on 21 metals, its reflectance near 633 nm missed the measured one by 4 percentage points in the median, but by 19 to 28 in copper, TiN and AuAl₂, and in an earlier test by 38 in VN."}, "notes": ["The spectrum is that of independent particles, without local fields or spin–orbit coupling. The free electrons' damping isn't calculated, but taken as 0.1 eV. The transitions between bands are smeared by 0.1 eV, and their lifetimes, which would smooth peaks and dips, are left out.", "A reflectance is a flat surface's at normal incidence, and the colour is that of its mirror reflection in daylight. They and ε are means over polarisations. The film is free-standing and has that mean ε, and the sunlight is AM1.5G. The sphere is far smaller than the wavelength, and a value for a range is a mean over photon energy.", "The lowest plasmon is taken as the first energy at which ε₁ rises through zero with an ε₂ under 2, or under 5 if that zero is sharp."], "structure": {"cell": {"a": 3.954, "c": 11.88}, "sites": [["Nb", "1a", 0, 0, 0], ["Pd", "1c", 0.5, 0.5, 0], ["Pd", "2e", 0, 0.5, 0.5], ["Pd", "2h", 0.5, 0.5, 0.3282], ["Pd", "4i", 0, 0.5, 0.1588], ["Au", "2g", 0, 0, 0.3336]], "relaxed_in": "r²SCAN", "starting_structure": "a calculated one from the Alexandria database"}, "values": {"unscreened_plasma_energy_of_free_electrons_eV": 3.49, "least_unscreened_plasma_energy_over_polarisations_eV": 3.31, "polarisation_of_plasmon_and_onset": "none, as they are those of the mean ε", "lowest_plasmon_eV": null, "interband_onset_eV": null, "reflectance_percent": {"450 nm": 58, "550 nm": 61, "633 nm": 66, "650 nm": 67}, "permittivity_at_633_nm": {"ε1": -10, "ε2": 24}, "interband_ε2": {"0.5 eV": 91, "0.75 eV": 76, "1 eV": 59, "1.25 eV": 40, "1.5 eV": 40, "2 eV": 23, "3 eV": 16, "5 eV": 5.8}, "plasmonic_quality_−ε1/ε2_at_633_nm": 0.43, "colour_CIELAB": {"L*": 82, "a*": 3, "b*": 3, "C*": 4}, "sunlight_absorbed_by_an_opaque_piece_percent": 34, "daylight_through_a_10_nm_film_percent": 20, "width_of_hyperbolic_range_eV": 0.0, "absorption_of_a_small_sphere_in_water_um2_per_um3": {"400 to 700 nm": 13, "700 to 1350 nm": 3.4}, "mean_interband_ε2_from_800_to_2500_nm": 59}, "ground_state": {"method": "r²SCAN", "program": "dft", "energy_above_hull_meV_per_atom": 27, "magnetic_order": "none"}, "notes_on_the_results": {"notes": ["The free electrons' plasma energy is 3.49 eV (3.6 across c and 3.3 along c). The mean ε₁ first rises through zero at 8.17 eV, but with an ε₂ of 2.0 that is too damped to count as a plasmon. With such a loss a zero counts only if its width is under a fifth of its energy, and this one's width is 3.13 eV. The mean ε has no plasmon up to 24 eV.", "The mean ε₂ of the transitions between bands is already over 1 at 0.3 eV, the lowest energy that is looked at, so no onset is given.", "At 633 nm, depending on the polarisation, it reflects 67% across c and 64% along c, a contrast of 3 points.", "The absorption of a small sphere of it in water has no strong, clear peak between 0.5 and 5 eV, but rises to 92 μm² per μm³ by 5 eV. The sphere's plasmon needs ε₁ near −3.5 and a small ε₂.", "From 1.27 eV to 1.47 eV, ε₁ is negative for one polarisation and positive for another, and that is the widest of several such stretches. But to count as hyperbolic it has to be larger in size than ε₂ in both, and no such range is 0.05 eV wide. Within that stretch it comes nearest at 1.36 eV, where ε is −9.4 + 39i across c and 2.1 + 42i along c."]}, "run_times": {"this_property": ["r²SCAN single point with independent-particle optics (12 atoms, 324 k-points, 162-point k-mesh for the optics, 215 bands, k·p interpolation between the k-points): 5.3 min on 4 vCPUs (Intel Xeon)."]}}